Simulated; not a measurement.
{"series": "the passivants of one O vacancy (at O101, a vacancy of O) in a stack of amorphous Al₂O₃ on amorphous InGa₃Zn₂O₈, by the passivant", "what_changes": "the passivant", "about": "These values are gathered from the members' own records, and the series may have further members that aren't given here. A pair of members is compared in the methods that have both. The methods disagree on it if two put it in opposite orders, each by more than any stated margin, and it's otherwise too close to tell if one is within that margin. Signs are counted likewise. A percentage is null where the mean size is within the margin. Agreement between methods doesn't show that they're right.", "quantities": [{"quantity": "the binding energy against the free atoms or radicals, in eV, with the Fermi level at mid-gap in amorphous InGa₃Zn₂O₈", "methods_and_checks": ["Plane-wave PAW DFT, with waves that fade out about a cutoff of 510 eV and end at 561, the one k-point (¼, ¼, ¼) and 0.01 eV of Gaussian smearing. The meta-GGA r²SCAN and the screened hybrid HSE06 each relaxed all the atoms, at a fixed lattice. The learned potential PET-MAD proposed the forms. Each defect is in its lowest held charge, and a group such as OH is whole unless a note says otherwise. A layer's band edges are calculated apart, in the same functional on a k-mesh, and lined up by the potential at its inner atoms. They are the bulk material's, and lack a thin layer's confinement, though a monolayer's are those of the lone sheet. A crystal's have r²SCAN's shift from spin–orbit coupling, which nothing else has, and a glass's lie in the tails of its bands. Against 10 measured activation energies of H₂'s reaction with dangling bonds and of the H's loss, with zero-point terms, HSE06 was 0.35 eV off on average (16% of their size). That missed our marks, but beat predicting no change between like cases. The others' mean misses were: HISS 0.36 eV (17%), r²SCAN 0.39 eV (18%). At the Si and Ge of a channel, its barriers counted from H₂ in the gas were on average 0.33 eV too low (21%), and its energies to free an H atom 0.48 eV too high (18%). Some of the measured barriers count from H₂ dissolved in the oxide, which could move that first error by 0.1 eV (6%) either way. Those are all in Si, SiGe, SiC or SiO₂, and no other material's, passivant's or step's energy was checked. r²SCAN's anharmonic X–H stretches were on average 2.6% from 12 measured ones, some of them on free surfaces. That failed our check, as it did no better between like cases than predicting no change. Against 10 measured levels of dangling bonds at Si and SiC under SiO₂, HSE06 was 0.58 eV off on average (28% of the gap). That failed our check, as it did no better between like cases than predicting no change. On Si its +1/0 levels were on average 0.31 eV too low (28%), and its 0/−1 levels 0.13 eV too high (12%). On SiC those of a C adatom over a second-layer C, which may not be the measured centre, were 2.01 eV too high (62%). Against 46 measured levels of main-group defects in bulk crystals, placed in the middle of such stacks' channels, HSE06 gave a value for 43, and was 0.13 eV off on average (7% of the gap). That missed our marks, but beat predicting no change between like cases. Against 24 measured levels of transition metals placed likewise, HSE06 was 0.18 eV off on average (13% of the gap). That passed our check. Against 9 measured levels in insulators, which are less surely assigned, HSE06 gave a value for 7, and was 0.54 eV off on average (8% of the insulator's calculated gap), mostly too low. That missed our marks, but beat predicting no change between like cases. Against 36 measured valence offsets at insulators, HSE06 was 0.73 eV off on average (36% of their size), mostly too low. That missed our marks, but beat predicting no change between like cases. HSE06's isotropic hyperfine couplings were a median of 22% from 9 measured ones. That missed our marks, but beat predicting no change between like cases."], "members": [{"member": "2 H", "note": "At mid-gap HSE06 has the charge +2 when bare, and +4 with the passivant. Bare: In HSE06's charge +2 and +1 the atoms that have moved or rebonded reach nearly or right across the cell, so that form may need its own periodic images. In HSE06's charge +4 the passivant has left the vacancy's neighbours, and bonds only to O216 and O199. That charge's energies and levels are those of the open vacancy with the passivant beside it. Bare: In r²SCAN charge +2 lies 0.56 eV lower, by its relaxation alone, once the defect has moved to a site nearby, which isn't counted here. Bare: In HSE06 these atoms have left their sites in the clean stack, by up to 1.6 Å: in charge +2, Ga11 and Al164; in charge +1, Al164. The energies and levels of such a charge include that rearrangement. With the passivant: In HSE06 these atoms have left their sites in the clean stack, by up to 1.7 Å: in charge +4, Ga11 and Al164; in charge +2, +1 and 0, Al164. The energies and levels of such a charge include that rearrangement.", "HSE06": 7.51, "HISS": 7.69, "r²SCAN": 6.86}, {"member": "H", "note": "At mid-gap HSE06 has the charge +2 when bare, and +3 with the passivant. Bare: In HSE06's charge +2 and +1 the atoms that have moved or rebonded reach nearly or right across the cell, so that form may need its own periodic images. In HSE06's charge +3 the passivant has left the vacancy's neighbours, and bonds only to O199. That charge's energies and levels are those of the open vacancy with the passivant beside it. In HSE06's charge +1 the passivated vacancy has moved or spread, by the test that the bare one has. Such a charge's energies and levels include that rearrangement. Bare: In r²SCAN charge +2 lies 0.56 eV lower, by its relaxation alone, once the defect has moved to a site nearby, which isn't counted here. Bare: In HSE06 these atoms have left their sites in the clean stack, by up to 1.6 Å: in charge +2, Ga11 and Al164; in charge +1, Al164. The energies and levels of such a charge include that rearrangement. With the passivant: In HSE06 these atoms have left their sites in the clean stack, by up to 1.7 Å: in charge +3, Ga11 and Al164. The energies and levels of such a charge include that rearrangement."}, {"member": "N", "note": "At mid-gap HSE06 has the charge +2 when bare, and +2 with the passivant. Bare: In HSE06's charge +2 and +1 the atoms that have moved or rebonded reach nearly or right across the cell, so that form may need its own periodic images. In HSE06's charge +5 the passivant has left the vacancy's neighbours, and bonds only to O216 and O240. That charge's energies and levels are those of the open vacancy with the passivant beside it. Bare: In r²SCAN charge +2 lies 0.56 eV lower, by its relaxation alone, once the defect has moved to a site nearby, which isn't counted here. Bare: In HSE06 these atoms have left their sites in the clean stack, by up to 1.6 Å: in charge +2, Ga11 and Al164; in charge +1, Al164. The energies and levels of such a charge include that rearrangement. With the passivant: In HSE06 these atoms have left their sites in the clean stack, by up to 1.8 Å: in charge +5 and +4, Ga11, Al163, Al164 and O216; in charge +3, Ga11. The energies and levels of such a charge include that rearrangement. With the passivant: In HSE06's charge +5 and +4 the stack has rebonded well beyond the defect, and an atom over 5 Å away has moved by over 1 Å. Its energy and levels include that rearrangement. With the passivant: In HSE06 the far atoms' potential fits the model of charge +5 poorly, so its correction is less sure."}]}, {"quantity": "the energy that passivation takes up, in eV, with atoms exchanged with their elements and the Fermi level at mid-gap in amorphous InGa₃Zn₂O₈"}, {"quantity": "the level +4/+2 with the passivant, in eV over the valence edge of amorphous InGa₃Zn₂O₈", "methods_and_checks": ["Plane-wave PAW DFT, with waves that fade out about a cutoff of 510 eV and end at 561, the one k-point (¼, ¼, ¼) and 0.01 eV of Gaussian smearing. The meta-GGA r²SCAN and the screened hybrid HSE06 each relaxed all the atoms, at a fixed lattice. The learned potential PET-MAD proposed the forms. Each defect is in its lowest held charge, and a group such as OH is whole unless a note says otherwise. A layer's band edges are calculated apart, in the same functional on a k-mesh, and lined up by the potential at its inner atoms. They are the bulk material's, and lack a thin layer's confinement, though a monolayer's are those of the lone sheet. A crystal's have r²SCAN's shift from spin–orbit coupling, which nothing else has, and a glass's lie in the tails of its bands. Against 10 measured activation energies of H₂'s reaction with dangling bonds and of the H's loss, with zero-point terms, HSE06 was 0.35 eV off on average (16% of their size). That missed our marks, but beat predicting no change between like cases. The others' mean misses were: HISS 0.36 eV (17%), r²SCAN 0.39 eV (18%). At the Si and Ge of a channel, its barriers counted from H₂ in the gas were on average 0.33 eV too low (21%), and its energies to free an H atom 0.48 eV too high (18%). Some of the measured barriers count from H₂ dissolved in the oxide, which could move that first error by 0.1 eV (6%) either way. Those are all in Si, SiGe, SiC or SiO₂, and no other material's, passivant's or step's energy was checked. r²SCAN's anharmonic X–H stretches were on average 2.6% from 12 measured ones, some of them on free surfaces. That failed our check, as it did no better between like cases than predicting no change. Against 10 measured levels of dangling bonds at Si and SiC under SiO₂, HSE06 was 0.58 eV off on average (28% of the gap). That failed our check, as it did no better between like cases than predicting no change. On Si its +1/0 levels were on average 0.31 eV too low (28%), and its 0/−1 levels 0.13 eV too high (12%). On SiC those of a C adatom over a second-layer C, which may not be the measured centre, were 2.01 eV too high (62%). Against 46 measured levels of main-group defects in bulk crystals, placed in the middle of such stacks' channels, HSE06 gave a value for 43, and was 0.13 eV off on average (7% of the gap). That missed our marks, but beat predicting no change between like cases. Against 24 measured levels of transition metals placed likewise, HSE06 was 0.18 eV off on average (13% of the gap). That passed our check. Against 9 measured levels in insulators, which are less surely assigned, HSE06 gave a value for 7, and was 0.54 eV off on average (8% of the insulator's calculated gap), mostly too low. That missed our marks, but beat predicting no change between like cases. Against 36 measured valence offsets at insulators, HSE06 was 0.73 eV off on average (36% of their size), mostly too low. That missed our marks, but beat predicting no change between like cases. HSE06's isotropic hyperfine couplings were a median of 22% from 9 measured ones. That missed our marks, but beat predicting no change between like cases."], "members": [{"member": "2 H", "note": "In HSE06's charge +4 the passivant has left the vacancy's neighbours, and bonds only to O216 and O199. That charge's energies and levels are those of the open vacancy with the passivant beside it. Bare: In r²SCAN charge +2 lies 0.56 eV lower, by its relaxation alone, once the defect has moved to a site nearby, which isn't counted here. Bare: In HSE06 these atoms have left their sites in the clean stack, by up to 1.6 Å: in charge +2, Ga11 and Al164; in charge +1, Al164. The energies and levels of such a charge include that rearrangement. With the passivant: In HSE06 these atoms have left their sites in the clean stack, by up to 1.7 Å: in charge +4, Ga11 and Al164; in charge +2, +1 and 0, Al164. The energies and levels of such a charge include that rearrangement."}, {"member": "N", "note": "In HSE06's charge +5 the passivant has left the vacancy's neighbours, and bonds only to O216 and O240. That charge's energies and levels are those of the open vacancy with the passivant beside it. Bare: In r²SCAN charge +2 lies 0.56 eV lower, by its relaxation alone, once the defect has moved to a site nearby, which isn't counted here. Bare: In HSE06 these atoms have left their sites in the clean stack, by up to 1.6 Å: in charge +2, Ga11 and Al164; in charge +1, Al164. The energies and levels of such a charge include that rearrangement. With the passivant: In HSE06 these atoms have left their sites in the clean stack, by up to 1.8 Å: in charge +5 and +4, Ga11, Al163, Al164 and O216; in charge +3, Ga11. The energies and levels of such a charge include that rearrangement. With the passivant: In HSE06's charge +5 and +4 the stack has rebonded well beyond the defect, and an atom over 5 Å away has moved by over 1 Å. Its energy and levels include that rearrangement. With the passivant: In HSE06 the far atoms' potential fits the model of charge +5 poorly, so its correction is less sure.", "TASK": 0.6}]}, {"quantity": "the level +2/+1 with the passivant, in eV over the valence edge of amorphous InGa₃Zn₂O₈", "methods_and_checks": ["Plane-wave PAW DFT, with waves that fade out about a cutoff of 510 eV and end at 561, the one k-point (¼, ¼, ¼) and 0.01 eV of Gaussian smearing. The meta-GGA r²SCAN and the screened hybrid HSE06 each relaxed all the atoms, at a fixed lattice. The learned potential PET-MAD proposed the forms. Each defect is in its lowest held charge, and a group such as OH is whole unless a note says otherwise. A layer's band edges are calculated apart, in the same functional on a k-mesh, and lined up by the potential at its inner atoms. They are the bulk material's, and lack a thin layer's confinement, though a monolayer's are those of the lone sheet. A crystal's have r²SCAN's shift from spin–orbit coupling, which nothing else has, and a glass's lie in the tails of its bands. Against 10 measured activation energies of H₂'s reaction with dangling bonds and of the H's loss, with zero-point terms, HSE06 was 0.35 eV off on average (16% of their size). That missed our marks, but beat predicting no change between like cases. The others' mean misses were: HISS 0.36 eV (17%), r²SCAN 0.39 eV (18%). At the Si and Ge of a channel, its barriers counted from H₂ in the gas were on average 0.33 eV too low (21%), and its energies to free an H atom 0.48 eV too high (18%). Some of the measured barriers count from H₂ dissolved in the oxide, which could move that first error by 0.1 eV (6%) either way. Those are all in Si, SiGe, SiC or SiO₂, and no other material's, passivant's or step's energy was checked. r²SCAN's anharmonic X–H stretches were on average 2.6% from 12 measured ones, some of them on free surfaces. That failed our check, as it did no better between like cases than predicting no change. Against 10 measured levels of dangling bonds at Si and SiC under SiO₂, HSE06 was 0.58 eV off on average (28% of the gap). That failed our check, as it did no better between like cases than predicting no change. On Si its +1/0 levels were on average 0.31 eV too low (28%), and its 0/−1 levels 0.13 eV too high (12%). On SiC those of a C adatom over a second-layer C, which may not be the measured centre, were 2.01 eV too high (62%). Against 46 measured levels of main-group defects in bulk crystals, placed in the middle of such stacks' channels, HSE06 gave a value for 43, and was 0.13 eV off on average (7% of the gap). That missed our marks, but beat predicting no change between like cases. Against 24 measured levels of transition metals placed likewise, HSE06 was 0.18 eV off on average (13% of the gap). That passed our check. Against 9 measured levels in insulators, which are less surely assigned, HSE06 gave a value for 7, and was 0.54 eV off on average (8% of the insulator's calculated gap), mostly too low. That missed our marks, but beat predicting no change between like cases. Against 36 measured valence offsets at insulators, HSE06 was 0.73 eV off on average (36% of their size), mostly too low. That missed our marks, but beat predicting no change between like cases. HSE06's isotropic hyperfine couplings were a median of 22% from 9 measured ones. That missed our marks, but beat predicting no change between like cases."], "members": [{"member": "2 H", "note": "In HSE06 these two charges are never the lowest together. In HSE06's charge +4 the passivant has left the vacancy's neighbours, and bonds only to O216 and O199. That charge's energies and levels are those of the open vacancy with the passivant beside it. Bare: In r²SCAN charge +2 lies 0.56 eV lower, by its relaxation alone, once the defect has moved to a site nearby, which isn't counted here. Bare: In HSE06 these atoms have left their sites in the clean stack, by up to 1.6 Å: in charge +2, Ga11 and Al164; in charge +1, Al164. The energies and levels of such a charge include that rearrangement. With the passivant: In HSE06 these atoms have left their sites in the clean stack, by up to 1.7 Å: in charge +4, Ga11 and Al164; in charge +2, +1 and 0, Al164. The energies and levels of such a charge include that rearrangement.", "HSE06": 4.63, "HISS": 5.27, "TASK": 3.93, "r²SCAN": 3.69}, {"member": "N", "note": "In HSE06's charge +5 the passivant has left the vacancy's neighbours, and bonds only to O216 and O240. That charge's energies and levels are those of the open vacancy with the passivant beside it. Bare: In r²SCAN charge +2 lies 0.56 eV lower, by its relaxation alone, once the defect has moved to a site nearby, which isn't counted here. Bare: In HSE06 these atoms have left their sites in the clean stack, by up to 1.6 Å: in charge +2, Ga11 and Al164; in charge +1, Al164. The energies and levels of such a charge include that rearrangement. With the passivant: In HSE06 these atoms have left their sites in the clean stack, by up to 1.8 Å: in charge +5 and +4, Ga11, Al163, Al164 and O216; in charge +3, Ga11. The energies and levels of such a charge include that rearrangement. With the passivant: In HSE06's charge +5 and +4 the stack has rebonded well beyond the defect, and an atom over 5 Å away has moved by over 1 Å. Its energy and levels include that rearrangement. With the passivant: In HSE06 the far atoms' potential fits the model of charge +5 poorly, so its correction is less sure.", "HSE06": 1.44, "HISS": 2.04, "TASK": 0.55}], "agreement": {"margin": 0.05, "HISS against HSE06": {"on_each_member's_sign": {"agree": 2, "disagree": 0}, "on_each_pair's_order": {"agree": 1, "disagree": 0}, "mean_difference": 0.62, "mean_absolute_difference_as_percent_of_the_mean_size": 20.4, "mean_absolute_difference_in_changes_between_members_as_percent_of_their_mean_size": 1.3}, "TASK against HSE06": {"on_each_member's_sign": {"agree": 2, "disagree": 0}, "on_each_pair's_order": {"agree": 1, "disagree": 0}, "mean_difference": -0.795, "mean_absolute_difference_as_percent_of_the_mean_size": 26.2, "mean_absolute_difference_in_changes_between_members_as_percent_of_their_mean_size": 6.0}}}, {"quantity": "the level +1/0 with the passivant, in eV over the valence edge of amorphous InGa₃Zn₂O₈", "methods_and_checks": ["Plane-wave PAW DFT, with waves that fade out about a cutoff of 510 eV and end at 561, the one k-point (¼, ¼, ¼) and 0.01 eV of Gaussian smearing. The meta-GGA r²SCAN and the screened hybrid HSE06 each relaxed all the atoms, at a fixed lattice. The learned potential PET-MAD proposed the forms. Each defect is in its lowest held charge, and a group such as OH is whole unless a note says otherwise. A layer's band edges are calculated apart, in the same functional on a k-mesh, and lined up by the potential at its inner atoms. They are the bulk material's, and lack a thin layer's confinement, though a monolayer's are those of the lone sheet. A crystal's have r²SCAN's shift from spin–orbit coupling, which nothing else has, and a glass's lie in the tails of its bands. Against 10 measured activation energies of H₂'s reaction with dangling bonds and of the H's loss, with zero-point terms, HSE06 was 0.35 eV off on average (16% of their size). That missed our marks, but beat predicting no change between like cases. The others' mean misses were: HISS 0.36 eV (17%), r²SCAN 0.39 eV (18%). At the Si and Ge of a channel, its barriers counted from H₂ in the gas were on average 0.33 eV too low (21%), and its energies to free an H atom 0.48 eV too high (18%). Some of the measured barriers count from H₂ dissolved in the oxide, which could move that first error by 0.1 eV (6%) either way. Those are all in Si, SiGe, SiC or SiO₂, and no other material's, passivant's or step's energy was checked. r²SCAN's anharmonic X–H stretches were on average 2.6% from 12 measured ones, some of them on free surfaces. That failed our check, as it did no better between like cases than predicting no change. Against 10 measured levels of dangling bonds at Si and SiC under SiO₂, HSE06 was 0.58 eV off on average (28% of the gap). That failed our check, as it did no better between like cases than predicting no change. On Si its +1/0 levels were on average 0.31 eV too low (28%), and its 0/−1 levels 0.13 eV too high (12%). On SiC those of a C adatom over a second-layer C, which may not be the measured centre, were 2.01 eV too high (62%). Against 46 measured levels of main-group defects in bulk crystals, placed in the middle of such stacks' channels, HSE06 gave a value for 43, and was 0.13 eV off on average (7% of the gap). That missed our marks, but beat predicting no change between like cases. Against 24 measured levels of transition metals placed likewise, HSE06 was 0.18 eV off on average (13% of the gap). That passed our check. Against 9 measured levels in insulators, which are less surely assigned, HSE06 gave a value for 7, and was 0.54 eV off on average (8% of the insulator's calculated gap), mostly too low. That missed our marks, but beat predicting no change between like cases. Against 36 measured valence offsets at insulators, HSE06 was 0.73 eV off on average (36% of their size), mostly too low. That missed our marks, but beat predicting no change between like cases. HSE06's isotropic hyperfine couplings were a median of 22% from 9 measured ones. That missed our marks, but beat predicting no change between like cases."], "members": [{"member": "2 H", "note": "In HSE06 these two charges are never the lowest together. In HSE06's charge +4 the passivant has left the vacancy's neighbours, and bonds only to O216 and O199. That charge's energies and levels are those of the open vacancy with the passivant beside it. Bare: In r²SCAN charge +2 lies 0.56 eV lower, by its relaxation alone, once the defect has moved to a site nearby, which isn't counted here. Bare: In HSE06 these atoms have left their sites in the clean stack, by up to 1.6 Å: in charge +2, Ga11 and Al164; in charge +1, Al164. The energies and levels of such a charge include that rearrangement. With the passivant: In HSE06 these atoms have left their sites in the clean stack, by up to 1.7 Å: in charge +4, Ga11 and Al164; in charge +2, +1 and 0, Al164. The energies and levels of such a charge include that rearrangement.", "HSE06": 2.74, "HISS": 3.24, "TASK": 1.99, "r²SCAN": 1.79}, {"member": "H", "note": "In HSE06 these two charges are never the lowest together. In HSE06's charge +3 the passivant has left the vacancy's neighbours, and bonds only to O199. That charge's energies and levels are those of the open vacancy with the passivant beside it. In HSE06's charge +1 the passivated vacancy has moved or spread, by the test that the bare one has. Such a charge's energies and levels include that rearrangement. Bare: In r²SCAN charge +2 lies 0.56 eV lower, by its relaxation alone, once the defect has moved to a site nearby, which isn't counted here. Bare: In HSE06 these atoms have left their sites in the clean stack, by up to 1.6 Å: in charge +2, Ga11 and Al164; in charge +1, Al164. The energies and levels of such a charge include that rearrangement. With the passivant: In HSE06 these atoms have left their sites in the clean stack, by up to 1.7 Å: in charge +3, Ga11 and Al164. The energies and levels of such a charge include that rearrangement.", "HSE06": 4.74, "HISS": 5.38, "TASK": 4.15, "r²SCAN": 3.74}, {"member": "N", "note": "In HSE06's charge +5 the passivant has left the vacancy's neighbours, and bonds only to O216 and O240. That charge's energies and levels are those of the open vacancy with the passivant beside it. Bare: In r²SCAN charge +2 lies 0.56 eV lower, by its relaxation alone, once the defect has moved to a site nearby, which isn't counted here. Bare: In HSE06 these atoms have left their sites in the clean stack, by up to 1.6 Å: in charge +2, Ga11 and Al164; in charge +1, Al164. The energies and levels of such a charge include that rearrangement. With the passivant: In HSE06 these atoms have left their sites in the clean stack, by up to 1.8 Å: in charge +5 and +4, Ga11, Al163, Al164 and O216; in charge +3, Ga11. The energies and levels of such a charge include that rearrangement. With the passivant: In HSE06's charge +5 and +4 the stack has rebonded well beyond the defect, and an atom over 5 Å away has moved by over 1 Å. Its energy and levels include that rearrangement. With the passivant: In HSE06 the far atoms' potential fits the model of charge +5 poorly, so its correction is less sure.", "HISS": 2.26, "TASK": 0.62, "r²SCAN": 0.88}]}, {"quantity": "the level 0/−1 with the passivant, in eV over the valence edge of amorphous InGa₃Zn₂O₈", "methods_and_checks": ["Plane-wave PAW DFT, with waves that fade out about a cutoff of 510 eV and end at 561, the one k-point (¼, ¼, ¼) and 0.01 eV of Gaussian smearing. The meta-GGA r²SCAN and the screened hybrid HSE06 each relaxed all the atoms, at a fixed lattice. The learned potential PET-MAD proposed the forms. Each defect is in its lowest held charge, and a group such as OH is whole unless a note says otherwise. A layer's band edges are calculated apart, in the same functional on a k-mesh, and lined up by the potential at its inner atoms. They are the bulk material's, and lack a thin layer's confinement, though a monolayer's are those of the lone sheet. A crystal's have r²SCAN's shift from spin–orbit coupling, which nothing else has, and a glass's lie in the tails of its bands. Against 10 measured activation energies of H₂'s reaction with dangling bonds and of the H's loss, with zero-point terms, HSE06 was 0.35 eV off on average (16% of their size). That missed our marks, but beat predicting no change between like cases. The others' mean misses were: HISS 0.36 eV (17%), r²SCAN 0.39 eV (18%). At the Si and Ge of a channel, its barriers counted from H₂ in the gas were on average 0.33 eV too low (21%), and its energies to free an H atom 0.48 eV too high (18%). Some of the measured barriers count from H₂ dissolved in the oxide, which could move that first error by 0.1 eV (6%) either way. Those are all in Si, SiGe, SiC or SiO₂, and no other material's, passivant's or step's energy was checked. r²SCAN's anharmonic X–H stretches were on average 2.6% from 12 measured ones, some of them on free surfaces. That failed our check, as it did no better between like cases than predicting no change. Against 10 measured levels of dangling bonds at Si and SiC under SiO₂, HSE06 was 0.58 eV off on average (28% of the gap). That failed our check, as it did no better between like cases than predicting no change. On Si its +1/0 levels were on average 0.31 eV too low (28%), and its 0/−1 levels 0.13 eV too high (12%). On SiC those of a C adatom over a second-layer C, which may not be the measured centre, were 2.01 eV too high (62%). Against 46 measured levels of main-group defects in bulk crystals, placed in the middle of such stacks' channels, HSE06 gave a value for 43, and was 0.13 eV off on average (7% of the gap). That missed our marks, but beat predicting no change between like cases. Against 24 measured levels of transition metals placed likewise, HSE06 was 0.18 eV off on average (13% of the gap). That passed our check. Against 9 measured levels in insulators, which are less surely assigned, HSE06 gave a value for 7, and was 0.54 eV off on average (8% of the insulator's calculated gap), mostly too low. That missed our marks, but beat predicting no change between like cases. Against 36 measured valence offsets at insulators, HSE06 was 0.73 eV off on average (36% of their size), mostly too low. That missed our marks, but beat predicting no change between like cases. HSE06's isotropic hyperfine couplings were a median of 22% from 9 measured ones. That missed our marks, but beat predicting no change between like cases."], "members": [{"member": "H", "note": "In HSE06 these two charges are never the lowest together. In HSE06's charge +3 the passivant has left the vacancy's neighbours, and bonds only to O199. That charge's energies and levels are those of the open vacancy with the passivant beside it. In HSE06's charge +1 the passivated vacancy has moved or spread, by the test that the bare one has. Such a charge's energies and levels include that rearrangement. Bare: In r²SCAN charge +2 lies 0.56 eV lower, by its relaxation alone, once the defect has moved to a site nearby, which isn't counted here. Bare: In HSE06 these atoms have left their sites in the clean stack, by up to 1.6 Å: in charge +2, Ga11 and Al164; in charge +1, Al164. The energies and levels of such a charge include that rearrangement. With the passivant: In HSE06 these atoms have left their sites in the clean stack, by up to 1.7 Å: in charge +3, Ga11 and Al164. The energies and levels of such a charge include that rearrangement.", "HSE06": 3.47, "HISS": 4.1, "TASK": 2.84, "r²SCAN": 2.57}, {"member": "N", "note": "In HSE06's charge +5 the passivant has left the vacancy's neighbours, and bonds only to O216 and O240. That charge's energies and levels are those of the open vacancy with the passivant beside it. Bare: In r²SCAN charge +2 lies 0.56 eV lower, by its relaxation alone, once the defect has moved to a site nearby, which isn't counted here. Bare: In HSE06 these atoms have left their sites in the clean stack, by up to 1.6 Å: in charge +2, Ga11 and Al164; in charge +1, Al164. The energies and levels of such a charge include that rearrangement. With the passivant: In HSE06 these atoms have left their sites in the clean stack, by up to 1.8 Å: in charge +5 and +4, Ga11, Al163, Al164 and O216; in charge +3, Ga11. The energies and levels of such a charge include that rearrangement. With the passivant: In HSE06's charge +5 and +4 the stack has rebonded well beyond the defect, and an atom over 5 Å away has moved by over 1 Å. Its energy and levels include that rearrangement. With the passivant: In HSE06 the far atoms' potential fits the model of charge +5 poorly, so its correction is less sure.", "HSE06": 1.99, "HISS": 2.71, "TASK": 0.99, "r²SCAN": 1.14}], "agreement": {"margin": 0.05, "HISS against HSE06": {"on_each_member's_sign": {"agree": 2, "disagree": 0}, "on_each_pair's_order": {"agree": 1, "disagree": 0}, "mean_difference": 0.675, "mean_absolute_difference_as_percent_of_the_mean_size": 24.7, "mean_absolute_difference_in_changes_between_members_as_percent_of_their_mean_size": 6.1}, "TASK against HSE06": {"on_each_member's_sign": {"agree": 2, "disagree": 0}, "on_each_pair's_order": {"agree": 1, "disagree": 0}, "mean_difference": -0.815, "mean_absolute_difference_as_percent_of_the_mean_size": 29.9, "mean_absolute_difference_in_changes_between_members_as_percent_of_their_mean_size": 25.0}, "r²SCAN against HSE06": {"on_each_member's_sign": {"agree": 2, "disagree": 0}, "on_each_pair's_order": {"agree": 1, "disagree": 0}, "mean_difference": -0.875, "mean_absolute_difference_as_percent_of_the_mean_size": 32.1, "mean_absolute_difference_in_changes_between_members_as_percent_of_their_mean_size": 3.4}}}]}